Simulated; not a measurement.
{"formula": "AgCrP2S6", "space_group": "P2/c", "property": "shifts of the vibrations at Γ with pressure", "method": {"name": "harmonic modes at Γ, from force constants by displacements in r²SCAN+rVV10, in cells with 2% less and more volume, with the shape and atoms relaxed, in the same magnetic order", "program": "The DFT code, with our own scripts for the modes and their slopes", "known_error": "We haven't tested a magnet's slopes against measurement, but in 14 insulators without moments, half of 62 measured slopes, all under 10 cm⁻¹ per GPa, were met within 0.4."}, "notes": ["A Grüneisen parameter is −d ln ν/d ln V, and a slope is that times the frequency over the bulk modulus, both at zero pressure and 0 K.", "Under 50 cm⁻¹ neither a Grüneisen parameter nor a slope counts as a value, since a small error in the forces can change them much.", "In our tests, two codes' Grüneisen parameters differed by up to 0.15 for lines above 170 cm⁻¹, and mostly by up to 0.4 for those from 90 to 150, and none under 90 was compared. For a line near 90 cm⁻¹ that pressure softens fast, they were −5.9 and −4.4.", "Polar modes are taken at their transverse frequencies.", "The cell's angles change too, so the axes' changes needn't add up to the volume's.", "The remaining notes are on the crystal's structure and ground state.", "Without a U, the gap in r²SCAN+rVV10 of a compound with moments on an open d shell can be several times too narrow.", "r²SCAN+rVV10 can choose the wrong magnetic order, or give one to a crystal that really has none."], "caution": "Some of these results are doubtful; see the notes after them.", "structure": {"cell": {"a": 6.763, "b": 10.6, "c": 5.877, "beta": 105.81}, "sites": [["Ag", "2e", 0, 0.0626, 0.25], ["Cr", "2e", 0, 0.4217, 0.25], ["P", "4g", 0.1695, 0.2536, 0.797], ["S", "4g", 0.2282, 0.4232, 0.9913], ["S", "4g", 0.2375, 0.2696, 0.4824], ["S", "4g", 0.2847, 0.1033, 0.9817]], "relaxed_in": "r²SCAN+rVV10", "starting_structure": "a measured one from the Crystallography Open Database"}, "values": {"highest_mode_slope_cm-1_per_GPa": 3.0, "highest_mode_gruneisen_parameter": 0.12, "least_gruneisen_parameter_of_modes_from_50_cm-1": -0.05, "modes": [{"frequency_cm-1": 30, "symmetry": "Bg", "allowed_in": "Raman", "gruneisen_parameter": null, "slope_cm-1_per_GPa": null, "kinetic_energy_and_motion": "Ag 67%, S 25%"}, {"frequency_cm-1": 38, "symmetry": "Bg", "allowed_in": "Raman", "gruneisen_parameter": null, "slope_cm-1_per_GPa": null, "kinetic_energy_and_motion": "Ag 87%"}, {"frequency_cm-1": 38, "symmetry": "Bu", "allowed_in": "infrared", "gruneisen_parameter": null, "slope_cm-1_per_GPa": null, "kinetic_energy_and_motion": "Ag 73%, S 16%"}, {"frequency_cm-1": 49, "symmetry": "Bu", "allowed_in": "infrared", "gruneisen_parameter": null, "slope_cm-1_per_GPa": null, "kinetic_energy_and_motion": "Ag 60%, S 23%"}, {"frequency_cm-1": 56, "symmetry": "Ag", "allowed_in": "Raman", "gruneisen_parameter": 0.9, "slope_cm-1_per_GPa": 1.9, "kinetic_energy_and_motion": "Ag 93%"}, {"frequency_cm-1": 74, "symmetry": "Bg", "allowed_in": "Raman", "gruneisen_parameter": 1.7, "slope_cm-1_per_GPa": 4.7, "kinetic_energy_and_motion": "S 47%, Ag 31%, P 18%"}, {"frequency_cm-1": 78, "symmetry": "Au", "allowed_in": "infrared", "gruneisen_parameter": 0.9, "slope_cm-1_per_GPa": 2.6, "kinetic_energy_and_motion": "Ag 70%, S 18%"}, {"frequency_cm-1": 99, "symmetry": "Bg", "allowed_in": "Raman", "gruneisen_parameter": 0.6, "slope_cm-1_per_GPa": 2.4, "kinetic_energy_and_motion": "S 58%, P 23%; shifts PS₃ groups"}, {"frequency_cm-1": 111, "symmetry": "Ag", "allowed_in": "Raman", "gruneisen_parameter": 0.9, "slope_cm-1_per_GPa": 3.8, "kinetic_energy_and_motion": "S 88%; shifts PS₃ groups"}, {"frequency_cm-1": 121, "symmetry": "Au", "allowed_in": "infrared", "gruneisen_parameter": 0.8, "slope_cm-1_per_GPa": 3.9, "kinetic_energy_and_motion": "S 93%"}, {"frequency_cm-1": 122, "symmetry": "Bu", "allowed_in": "infrared", "gruneisen_parameter": 0.7, "slope_cm-1_per_GPa": 3.2, "kinetic_energy_and_motion": "S 93%; turns PS₃ groups"}, {"frequency_cm-1": 136, "symmetry": "Bu", "allowed_in": "infrared", "gruneisen_parameter": 1.5, "slope_cm-1_per_GPa": 7.7, "kinetic_energy_and_motion": "S 61%, P 16%"}, {"frequency_cm-1": 145, "symmetry": "Bg", "allowed_in": "Raman", "gruneisen_parameter": 0.9, "slope_cm-1_per_GPa": 4.7, "kinetic_energy_and_motion": "S 63%, Cr 33%; turns PS₃ groups"}, {"frequency_cm-1": 156, "symmetry": "Ag", "allowed_in": "Raman", "gruneisen_parameter": 0.7, "slope_cm-1_per_GPa": 4.0, "kinetic_energy_and_motion": "S 71%, Cr 20%"}, {"frequency_cm-1": 157, "symmetry": "Bg", "allowed_in": "Raman", "gruneisen_parameter": 0.8, "slope_cm-1_per_GPa": 4.6, "kinetic_energy_and_motion": "S 80%, P 18%; turns PS₃ groups"}, {"frequency_cm-1": 160, "symmetry": "Bu", "allowed_in": "infrared", "gruneisen_parameter": 0.5, "slope_cm-1_per_GPa": 3.0, "kinetic_energy_and_motion": "S 92%"}, {"frequency_cm-1": 162, "symmetry": "Ag", "allowed_in": "Raman", "gruneisen_parameter": 0.6, "slope_cm-1_per_GPa": 3.6, "kinetic_energy_and_motion": "S 68%, P 28%"}, {"frequency_cm-1": 168, "symmetry": "Bg", "allowed_in": "Raman", "gruneisen_parameter": 0.9, "slope_cm-1_per_GPa": 5.7, "kinetic_energy_and_motion": "S 80%"}, {"frequency_cm-1": 181, "symmetry": "Au", "allowed_in": "infrared", "gruneisen_parameter": 0.79, "slope_cm-1_per_GPa": 5.5, "kinetic_energy_and_motion": "S 99%; turns PS₃ groups"}, {"frequency_cm-1": 190, "symmetry": "Bg", "allowed_in": "Raman", "gruneisen_parameter": 0.26, "slope_cm-1_per_GPa": 1.9, "kinetic_energy_and_motion": "S 65%, Cr 31%"}, {"frequency_cm-1": 193, "symmetry": "Au", "allowed_in": "infrared", "gruneisen_parameter": 1.08, "slope_cm-1_per_GPa": 7.9, "kinetic_energy_and_motion": "S 92%; turns PS₃ groups"}, {"frequency_cm-1": 199, "symmetry": "Ag", "allowed_in": "Raman", "gruneisen_parameter": 0.54, "slope_cm-1_per_GPa": 4.1, "kinetic_energy_and_motion": "S 71%, Cr 27%"}, {"frequency_cm-1": 204, "symmetry": "Ag", "allowed_in": "Raman", "gruneisen_parameter": 0.93, "slope_cm-1_per_GPa": 7.2, "kinetic_energy_and_motion": "S 93%; turns PS₃ groups"}, {"frequency_cm-1": 212, "symmetry": "Bg", "allowed_in": "Raman", "gruneisen_parameter": 0.12, "slope_cm-1_per_GPa": 1.0, "kinetic_energy_and_motion": "S 51%, Cr 28%, P 20%"}, {"frequency_cm-1": 213, "symmetry": "Au", "allowed_in": "infrared", "gruneisen_parameter": 0.22, "slope_cm-1_per_GPa": 1.8, "kinetic_energy_and_motion": "S 57%, Cr 29%"}, {"frequency_cm-1": 215, "symmetry": "Bu", "allowed_in": "infrared", "gruneisen_parameter": 0.27, "slope_cm-1_per_GPa": 2.2, "kinetic_energy_and_motion": "S 50%, P 34%"}, {"frequency_cm-1": 219, "symmetry": "Bu", "allowed_in": "infrared", "gruneisen_parameter": 0.1, "slope_cm-1_per_GPa": 0.9, "kinetic_energy_and_motion": "S 51%, Cr 30%, P 19%"}, {"frequency_cm-1": 221, "symmetry": "Ag", "allowed_in": "Raman", "gruneisen_parameter": 0.21, "slope_cm-1_per_GPa": 1.7, "kinetic_energy_and_motion": "S 73%, P 21%"}, {"frequency_cm-1": 230, "symmetry": "Bg", "allowed_in": "Raman", "gruneisen_parameter": 0.1, "slope_cm-1_per_GPa": 0.9, "kinetic_energy_and_motion": "S 57%, P 27%, Cr 15%"}, {"frequency_cm-1": 235, "symmetry": "Bu", "allowed_in": "infrared", "gruneisen_parameter": -0.05, "slope_cm-1_per_GPa": -0.5, "kinetic_energy_and_motion": "S 64%, P 32%"}, {"frequency_cm-1": 235, "symmetry": "Au", "allowed_in": "infrared", "gruneisen_parameter": 0.14, "slope_cm-1_per_GPa": 1.3, "kinetic_energy_and_motion": "S 74%, P 24%"}, {"frequency_cm-1": 260, "symmetry": "Au", "allowed_in": "infrared", "gruneisen_parameter": 0.42, "slope_cm-1_per_GPa": 4.2, "kinetic_energy_and_motion": "S 88%"}, {"frequency_cm-1": 267, "symmetry": "Ag", "allowed_in": "Raman", "gruneisen_parameter": 0.58, "slope_cm-1_per_GPa": 5.9, "kinetic_energy_and_motion": "S 96%; shifts PS₃ groups"}, {"frequency_cm-1": 271, "symmetry": "Bu", "allowed_in": "infrared", "gruneisen_parameter": 0.37, "slope_cm-1_per_GPa": 3.8, "kinetic_energy_and_motion": "S 94%; bends PS₃ groups"}, {"frequency_cm-1": 285, "symmetry": "Au", "allowed_in": "infrared", "gruneisen_parameter": 0.41, "slope_cm-1_per_GPa": 4.5, "kinetic_energy_and_motion": "S 93%; bends PS₃ groups"}, {"frequency_cm-1": 290, "symmetry": "Ag", "allowed_in": "Raman", "gruneisen_parameter": 0.24, "slope_cm-1_per_GPa": 2.6, "kinetic_energy_and_motion": "S 90%; bends PS₃ groups"}, {"frequency_cm-1": 290, "symmetry": "Bg", "allowed_in": "Raman", "gruneisen_parameter": 0.26, "slope_cm-1_per_GPa": 2.9, "kinetic_energy_and_motion": "S 85%; bends PS₃ groups"}, {"frequency_cm-1": 306, "symmetry": "Bg", "allowed_in": "Raman", "gruneisen_parameter": 0.29, "slope_cm-1_per_GPa": 3.4, "kinetic_energy_and_motion": "S 65%, Cr 24%"}, {"frequency_cm-1": 308, "symmetry": "Ag", "allowed_in": "Raman", "gruneisen_parameter": 0.5, "slope_cm-1_per_GPa": 5.8, "kinetic_energy_and_motion": "S 62%, Cr 37%"}, {"frequency_cm-1": 314, "symmetry": "Bu", "allowed_in": "infrared", "gruneisen_parameter": 0.34, "slope_cm-1_per_GPa": 4.0, "kinetic_energy_and_motion": "S 57%, Cr 42%"}, {"frequency_cm-1": 323, "symmetry": "Bg", "allowed_in": "Raman", "gruneisen_parameter": 0.41, "slope_cm-1_per_GPa": 5.1, "kinetic_energy_and_motion": "S 59%, Cr 40%"}, {"frequency_cm-1": 324, "symmetry": "Au", "allowed_in": "infrared", "gruneisen_parameter": 0.38, "slope_cm-1_per_GPa": 4.7, "kinetic_energy_and_motion": "S 61%, Cr 34%"}, {"frequency_cm-1": 350, "symmetry": "Bu", "allowed_in": "infrared", "gruneisen_parameter": 0.33, "slope_cm-1_per_GPa": 4.3, "kinetic_energy_and_motion": "S 55%, Cr 41%"}, {"frequency_cm-1": 371, "symmetry": "Au", "allowed_in": "infrared", "gruneisen_parameter": 0.22, "slope_cm-1_per_GPa": 3.1, "kinetic_energy_and_motion": "S 79%, P 16%"}, {"frequency_cm-1": 373, "symmetry": "Ag", "allowed_in": "Raman", "gruneisen_parameter": 0.23, "slope_cm-1_per_GPa": 3.3, "kinetic_energy_and_motion": "S 82%, P 17%"}, {"frequency_cm-1": 416, "symmetry": "Bu", "allowed_in": "infrared", "gruneisen_parameter": 0.22, "slope_cm-1_per_GPa": 3.6, "kinetic_energy_and_motion": "S 64%, P 33%; stretches P–S"}, {"frequency_cm-1": 424, "symmetry": "Bg", "allowed_in": "Raman", "gruneisen_parameter": 0.24, "slope_cm-1_per_GPa": 3.9, "kinetic_energy_and_motion": "S 68%, P 31%; stretches P–S"}, {"frequency_cm-1": 504, "symmetry": "Ag", "allowed_in": "Raman", "gruneisen_parameter": 0.22, "slope_cm-1_per_GPa": 4.3, "kinetic_energy_and_motion": "P 67%, S 32%; stretches P–S antisymmetrically"}, {"frequency_cm-1": 505, "symmetry": "Au", "allowed_in": "infrared", "gruneisen_parameter": 0.23, "slope_cm-1_per_GPa": 4.4, "kinetic_energy_and_motion": "P 68%, S 31%; stretches P–S antisymmetrically"}, {"frequency_cm-1": 533, "symmetry": "Bg", "allowed_in": "Raman", "gruneisen_parameter": 0.2, "slope_cm-1_per_GPa": 4.2, "kinetic_energy_and_motion": "P 54%, S 45%; stretches P–S antisymmetrically"}, {"frequency_cm-1": 536, "symmetry": "Bu", "allowed_in": "infrared", "gruneisen_parameter": 0.21, "slope_cm-1_per_GPa": 4.3, "kinetic_energy_and_motion": "P 54%, S 46%; stretches P–S antisymmetrically"}, {"frequency_cm-1": 565, "symmetry": "Ag", "allowed_in": "Raman", "gruneisen_parameter": 0.17, "slope_cm-1_per_GPa": 3.6, "kinetic_energy_and_motion": "P 70%, S 30%; stretches P–S"}, {"frequency_cm-1": 572, "symmetry": "Au", "allowed_in": "infrared", "gruneisen_parameter": 0.14, "slope_cm-1_per_GPa": 3.1, "kinetic_energy_and_motion": "P 69%, S 31%; stretches P–S antisymmetrically"}, {"frequency_cm-1": 626, "symmetry": "Bu", "allowed_in": "infrared", "gruneisen_parameter": 0.12, "slope_cm-1_per_GPa": 3.0, "kinetic_energy_and_motion": "P 59%, S 40%; stretches P–S antisymmetrically"}, {"frequency_cm-1": 628, "symmetry": "Bg", "allowed_in": "Raman", "gruneisen_parameter": 0.14, "slope_cm-1_per_GPa": 3.4, "kinetic_energy_and_motion": "P 60%, S 40%; stretches P–S antisymmetrically"}, {"frequency_cm-1": 641, "symmetry": "Au", "allowed_in": "infrared", "gruneisen_parameter": 0.13, "slope_cm-1_per_GPa": 3.3, "kinetic_energy_and_motion": "P 63%, S 37%; stretches P–S antisymmetrically"}, {"frequency_cm-1": 659, "symmetry": "Ag", "allowed_in": "Raman", "gruneisen_parameter": 0.12, "slope_cm-1_per_GPa": 3.0, "kinetic_energy_and_motion": "P 62%, S 38%; stretches P–S antisymmetrically"}], "bulk_modulus_GPa": 26, "percent_change_of_axes_for_1_percent_of_volume": {"a": 0.69, "b": 0.12, "c": 0.16}}, "ground_state": {"method": "r²SCAN+rVV10", "program": "dft", "energy_above_hull_meV_per_atom": 0, "magnetic_order": "antiferromagnetic"}, "notes_on_the_results": {"notes": ["Those differ slightly, which adds to the error of any difference between the runs, and can by itself fail a check.", "A separate calculation of its harmonic spectrum, by frozen waves, found no imaginary mode at its own wavevectors."]}, "run_times": {"this_property": ["r²SCAN+rVV10 relaxation in a fixed cell, 9 runs (40 atoms, 48 k-points, spin-polarised): from 40 s (1 step) to 89 s (5 steps) on 16 vCPUs (AMD EPYC), summing to 11 min.", "r²SCAN+rVV10 finite-difference Γ-point phonons with their ground state, 2 runs (40 atoms, 20 k-points, spin-polarised): 8.8 to 9.4 min each on 16 vCPUs (AMD EPYC).", "r²SCAN+rVV10 finite-difference Γ-point phonons with their ground state (40 atoms, 20 k-points, spin-polarised): 83 min on 16 vCPUs (AMD EPYC).", "Together these used 30 vCPU-hours."]}}